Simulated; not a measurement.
{"formula": "Zn2TeS", "space_group": "Cm", "property": "quasiparticle band gap", "method": {"name": "G₀W₀ from r²SCAN, without phonons or spin–orbit coupling, but for the values that name the coupling", "program": "dft", "known_error": "In our tests on 16 semiconductors with heavy atoms, none an oxide, G₀W₀ from r²SCAN missed the measured band gap by 0.2 eV on average without spin–orbit coupling, and by 0.13 with it."}, "notes": ["For the gap with spin–orbit coupling, each band edge is moved as the coupling moves it in r²SCAN.", "The DFT code gives the quasiparticle levels, and our own scripts extrapolate them in plane waves and k-points and interpolate them onto a denser mesh of k-points.", "Coordinates of k are in the reciprocal axes of the conventional cell."], "caution": "Some of these results are doubtful; see the notes after them.", "values": {"band_gap_eV": 2.39, "gap_type": "direct, or nearly so", "valence_top_at": "Γ", "conduction_bottom_at": "Γ", "least_direct_gap_eV": 2.39, "numerical_error_eV": 0.06, "quasiparticle_weight_at_valence_top": 0.79, "quasiparticle_weight_at_conduction_bottom": 0.81, "gap_between_the_same_states_in_r²SCAN_eV": 1.62, "gap_between_the_same_states_with_bare_exchange_eV": 7.7, "band_gap_with_spin_orbit_eV": 2.29, "least_direct_gap_with_spin_orbit_eV": 2.29}, "measured": ["Measured on ZnS0.5Te0.5 (alloy): band gap 2.36 eV."], "structure": {"cell": {"a": 13.464, "b": 4.078, "c": 7.037, "beta": 100.39}, "sites": [["Zn", "2a", 0, 0, 0], ["Zn", "2a", 0.2278, 0, 0.748], ["Zn", "2a", 0.4718, 0, 0.4433], ["Zn", "2a", 0.7437, 0, 0.2031], ["Te", "2a", 0.4256, 0, 0.7915], ["Te", "2a", 0.6692, 0, 0.5256], ["S", "2a", 0.1784, 0, 0.0482], ["S", "2a", 0.921, 0, 0.275]], "relaxed_in": "r²SCAN", "starting_structure": "a calculated one from the Alexandria database"}, "ground_state": {"method": "r²SCAN", "program": "dft", "energy_above_hull_meV_per_atom": 50, "band_gap_eV": 1.62, "band_gap_with_spin_orbit_eV": 1.52, "magnetic_order": "none"}, "notes_on_the_results": {"notes": ["Other k-points, in another valley or along a flat band, lie so near an edge in energy that whether the gap is direct is too close to tell. Taken at face value, the valence band is 0.02 eV lower at a point near k = (0.67, 0, −0.17) than at Γ.", "On 72 k-points, with the screening and the empty bands cut off at 100 eV, G₀W₀'s gap is an unconverged 2.38 eV. Extrapolating the mesh, from 30 and 72 points, changes that by +0.01 eV. Extrapolating the basis, by runs with harder PAW files and cutoffs of up to 260 eV on a coarser mesh, and by a remainder that is fitted to higher cutoffs in small cells, changes it by 0.00 eV. The numerical error is about ±0.06 eV, mostly from the basis."]}, "run_times": {"this_property": ["G₀W₀@r²SCAN quasiparticle energies with their ground state, 5 runs (8 atoms): from 14 s (6 k-points, 477 bands, 100 eV screening cutoff) to 59 s (6 k-points, 976 bands, 165 eV screening cutoff) on 4 vCPUs (AMD EPYC), summing to 2.9 min.", "G₀W₀@r²SCAN quasiparticle energies with their ground state, 2 runs (8 atoms): 44 s (72 k-points, 477 bands, 100 eV screening cutoff) and 58 s (6 k-points, 1,871 bands, 260 eV screening cutoff) on 16 vCPUs (AMD EPYC).", "r²SCAN single point with band energies (8 atoms, 60 k-points, bands at 26 k-points): 10 s on 4 vCPUs (Intel Xeon 6975P-C).", "r²SCAN+SOC single point with band energies (8 atoms, 60 k-points, with a search for the band edges over many further k-points): 49 s on 4 vCPUs (Intel Xeon 6975P-C).", "Together these used 43 vCPU-minutes."]}}